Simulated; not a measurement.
{"formula": "C4H7KO6", "space_group": "Cc", "property": "electric field gradients and quadrupole couplings", "method": {"name": "r²SCAN+rVV10", "program": "dft", "known_error": "In our tests on 74 crystals, 83 quadrupole couplings of various elements lay typically 10% from the measured ones, and within 25% four times in five, though small ones can be far off."}, "notes": ["The gradients are for atoms at rest. Vzz is the tensor's principal value of largest size. A coupling is the size of eQVzz/h, for the isotope's tabulated quadrupole moment Q (Stone, IAEA, INDC(NDS)-0833, 2021). A site's number counts its element's sites in the structure's order.", "Our tests had no ²H. Where water or a CH₃, NH₃ or NH₄ group turns, a measured coupling is an average, and can be far smaller.", "The remaining notes are on the crystal's structure and ground state.", "The gap in r²SCAN+rVV10 is typically 20 to 30% too narrow, by our tests."], "caution": "Some of these results are doubtful; see the notes after them.", "values": {"sites": {"K": {"Vzz_1e21_V_per_m2": 1.45, "asymmetry": 0.97, "Vzz_axis": "at 89° to its shortest bond (to O)", "isotope": "39K", "quadrupole_coupling_size_MHz": 2.12, "highest_NQR_line_MHz": 1.21}, "H1": {"Vzz_1e21_V_per_m2": 2.71, "asymmetry": 0.06, "isotope": "2H", "quadrupole_coupling_size_MHz": 0.188, "highest_NQR_line_MHz": 0.143}, "H2": {"Vzz_1e21_V_per_m2": 2.71, "asymmetry": 0.02, "isotope": "2H", "quadrupole_coupling_size_MHz": 0.187, "highest_NQR_line_MHz": 0.141}, "H3": {"Vzz_1e21_V_per_m2": 1.29, "asymmetry": 0.21, "isotope": "2H", "quadrupole_coupling_size_MHz": 0.089, "highest_NQR_line_MHz": 0.072}, "H4": {"Vzz_1e21_V_per_m2": 2.67, "asymmetry": 0.16, "isotope": "2H", "quadrupole_coupling_size_MHz": 0.184, "highest_NQR_line_MHz": 0.146}, "H5": {"Vzz_1e21_V_per_m2": 2.56, "asymmetry": 0.07, "isotope": "2H", "quadrupole_coupling_size_MHz": 0.177, "highest_NQR_line_MHz": 0.136}, "H6": {"Vzz_1e21_V_per_m2": 3.51, "asymmetry": 0.13, "isotope": "2H", "quadrupole_coupling_size_MHz": 0.243, "highest_NQR_line_MHz": 0.19}, "H7": {"Vzz_1e21_V_per_m2": 3.37, "asymmetry": 0.14, "isotope": "2H", "quadrupole_coupling_size_MHz": 0.233, "highest_NQR_line_MHz": 0.183}, "C1": {"Vzz_1e21_V_per_m2": -0.91, "asymmetry": 0.98}, "C2": {"Vzz_1e21_V_per_m2": 4.03, "asymmetry": 0.74}, "C3": {"Vzz_1e21_V_per_m2": 3.91, "asymmetry": 0.4}, "C4": {"Vzz_1e21_V_per_m2": 3.21, "asymmetry": 0.32}, "O1": {"Vzz_1e21_V_per_m2": -14.4, "asymmetry": 0.16, "isotope": "17O", "quadrupole_coupling_size_MHz": 8.93, "highest_NQR_line_MHz": 2.66}, "O2": {"Vzz_1e21_V_per_m2": -10.2, "asymmetry": 1.0, "isotope": "17O", "quadrupole_coupling_size_MHz": 6.33, "highest_NQR_line_MHz": 1.68}, "O3": {"Vzz_1e21_V_per_m2": 11.9, "asymmetry": 0.1, "isotope": "17O", "quadrupole_coupling_size_MHz": 7.38, "highest_NQR_line_MHz": 2.21}, "O4": {"Vzz_1e21_V_per_m2": 15.5, "asymmetry": 0.92, "isotope": "17O", "quadrupole_coupling_size_MHz": 9.6, "highest_NQR_line_MHz": 2.57}, "O5": {"Vzz_1e21_V_per_m2": -13.5, "asymmetry": 0.81, "isotope": "17O", "quadrupole_coupling_size_MHz": 8.38, "highest_NQR_line_MHz": 2.29}, "O6": {"Vzz_1e21_V_per_m2": -13.6, "asymmetry": 0.33, "isotope": "17O", "quadrupole_coupling_size_MHz": 8.39, "highest_NQR_line_MHz": 2.47}}}, "structure": {"cell": {"a": 10.377, "b": 10.303, "c": 7.541, "beta": 121.08}, "sites": [["K", "4a", 0.0027, 0.0634, 0.0018], ["H", "4a", 0.0326, 0.3095, 0.6596], ["H", "4a", 0.157, 0.4378, 0.6864], ["H", "4a", 0.1744, 0.3237, 0.2513], ["H", "4a", 0.2821, 0.0542, 0.7719], ["H", "4a", 0.3632, 0.2801, 0.7964], ["H", "4a", 0.3126, 0.104, 0.0829], ["H", "4a", 0.4237, 0.121, 0.325], ["C", "4a", 0.1488, 0.3436, 0.7464], ["C", "4a", 0.1865, 0.2313, 0.4896], ["C", "4a", 0.2026, 0.3565, 0.9753], ["C", "4a", 0.247, 0.2445, 0.7201], ["O", "4a", 0.1038, 0.142, 0.3868], ["O", "4a", 0.1055, 0.3313, 0.0279], ["O", "4a", 0.2263, 0.3273, 0.4145], ["O", "4a", 0.2367, 0.127, 0.8086], ["O", "4a", 0.3285, 0.082, 0.2189], ["O", "4a", 0.3352, 0.388, 0.0974]], "relaxed_in": "r²SCAN+rVV10", "starting_structure": "a measured one from the Crystallography Open Database"}, "ground_state": {"method": "r²SCAN+rVV10", "program": "dft", "energy_above_hull_meV_per_atom": 103, "magnetic_order": "none"}, "notes_on_the_results": {"notes": ["Where the asymmetry is near 1, Vzz's sign and axis say little."]}, "run_times": {"this_property": ["r²SCAN+rVV10 single point with electric field gradients (36 atoms, 100 k-points): 19 s on 16 vCPUs (AMD EPYC)."]}}